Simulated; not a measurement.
{"formula": "Rb2WBr5Cl", "space_group": "Fmm2", "property": "electric field gradients and quadrupole couplings", "method": {"name": "r²SCAN+U+rVV10 (U = 3 eV on W)", "program": "dft", "known_error": "In our tests on 74 crystals, none a known magnet or with a U, 83 quadrupole couplings lay typically 10% from the measured ones, but small ones can be far off, and in four salts with nearly degenerate d orbitals Fe's Mössbauer splittings were mostly 1.6 to 3 times too large."}, "notes": ["The gradients are for atoms at rest. Vzz is the tensor's principal value of largest size. A coupling is the size of eQVzz/h, for the isotope's tabulated quadrupole moment Q (Stone, IAEA, INDC(NDS)-0833, 2021). A site's number counts its element's sites in the structure's order.", "Spin–orbit coupling is left out, which can move the gradients at and beside W. In our tests it moved some heavy elements' by next to nothing, and Bi's in Bi₂Se₃ by over half.", "We haven't compared a gradient at W with measurement, so the known error doesn't cover it.", "The gradients are those of the magnetic state, whose order, uneven filling of the orbitals or slight distortion can give a site a gradient or an asymmetry that the structure's symmetry forbids. Where it makes a site's atoms differ, the largest is given. An NQR line leaves out the hyperfine field of that order, which would split it.", "The remaining notes are on the crystal's structure and ground state.", "The magnetic orders were compared without spin–orbit coupling, which is strong on W, and can change which is lowest.", "r²SCAN+U+rVV10 can choose the wrong magnetic order, or give one to a crystal that really has none.", "With a U, an order of the d orbitals can distort a crystal far more than it really does."], "caution": "The crystal's structure or ground state is in some doubt; see the notes after the results.", "structure": {"cell": {"a": 10.269, "b": 10.808, "c": 10.133}, "sites": [["Rb", "8b", 0.25, 0.25, 0], ["W", "4a", 0, 0, 0.2483], ["Br", "4a", 0, 0, 0.4984], ["Br", "8c", 0, 0.2396, 0.2492], ["Br", "8d", 0.2472, 0, 0.2514], ["Cl", "4a", 0, 0, 0.014]], "relaxed_in": "r²SCAN+U+rVV10 (U = 3 eV on W)", "starting_structure": "a calculated one from the Alexandria database"}, "values": {"sites": {"Rb": {"Vzz_1e21_V_per_m2": 1.28, "asymmetry": 0.13, "isotope": "87Rb", "quadrupole_coupling_size_MHz": 4.12, "highest_NQR_line_MHz": 2.06}, "W": {"Vzz_1e21_V_per_m2": -25.5, "asymmetry": 0.32}, "Br1": {"Vzz_1e21_V_per_m2": 24.9, "asymmetry": 0.39, "isotope": "79Br", "quadrupole_coupling_size_MHz": 186, "highest_NQR_line_MHz": 95.3}, "Br2": {"Vzz_1e21_V_per_m2": 26.7, "asymmetry": 0.01, "isotope": "79Br", "quadrupole_coupling_size_MHz": 199, "highest_NQR_line_MHz": 99.5}, "Br3": {"Vzz_1e21_V_per_m2": 25.7, "asymmetry": 0.36, "isotope": "79Br", "quadrupole_coupling_size_MHz": 192, "highest_NQR_line_MHz": 97.9}, "Cl": {"Vzz_1e21_V_per_m2": 11.3, "asymmetry": 0.54, "Vzz_axis": "along c (towards a neighbouring W)", "isotope": "35Cl", "quadrupole_coupling_size_MHz": 22.2, "highest_NQR_line_MHz": 11.6}}}, "ground_state": {"method": "r²SCAN+U+rVV10", "program": "dft", "energy_above_hull_meV_per_atom": 1, "magnetic_order": "antiferromagnetic"}, "notes_on_the_results": {"notes": ["By Löwdin's projections, Cl's p orbital along the axis of Vzz holds 1.68 electrons, and the two across it 1.89 each on average. These counts move charge from anions to cations, so they compare only between sites with like neighbours, and to about 0.03 electron. In our tests such counts followed large changes of a gradient, but not always those of about 10%.", "The remaining notes are on the crystal's structure and ground state.", "The crystal's relaxation began in space group I4mm with 9 atoms in the primitive cell, and didn't keep that symmetry.", "The electrons with a U may settle in several states, and this is the lowest that a search found in this cell.", "The gap in r²SCAN+U+rVV10 may be too narrow, but a U on Mo or W can also open a gap in a crystal that is really a metal."]}, "run_times": {"this_property": ["r²SCAN+U+rVV10 single point with electric field gradients (18 atoms, 72 k-points, spin-polarised): 55 s on 16 vCPUs (Intel Xeon).", "r²SCAN+U+rVV10 single point (18 atoms, 72 k-points, spin-polarised): 28 s on 16 vCPUs (AMD EPYC).", "Together these used 22 vCPU-minutes."]}}